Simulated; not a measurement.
{"material": "amorphous Zr₃₈La₂₉Hf₁₉Nb₁₄ oxide", "nominal_atomic_percent": {"Hf": 6.5, "La": 9.91, "Nb": 4.79, "O": 65.81, "Zr": 12.99}, "how_its_cells_were_made": "The learned potential PET-MAD-S 1.6 cooled 6 melts of about 100 atoms (starting temperature 3900 to 4400 K) at 86 to 98 K/ps, with its pressure corrected to DFT's, to 45% of their starting temperature, and then to 300 K in a few ps. VASP, in r²SCAN+rVV10 without spin, then relaxed each glass's atoms and volume at 0 K. Springs kept the hot anions from pairing. So fast a quench leaves more disorder than a real glass has, and the composition may really crystallise or unmix.", "cell": "Number 1 of 6. One cell's values scatter about the glass's.", "atoms_in_the_cell": {"Hf": 7, "La": 10, "Nb": 4, "O": 65, "Zr": 13}, "structure": {"method": "A learned potential's quench, last relaxed in r²SCAN+rVV10 by our DFT code.", "cubic_cell_side_angstrom": 10.998, "positions_angstrom": {"Hf": [[0.82, 6.88, 1.72], [2.9, 1.4, 8.32], [9.21, 6.55, 10.77], [5.79, 1.73, 6.35], [8.86, 0.67, 6.02], [5.24, 2.04, 2.98], [0.75, 9.42, 7.39]], "La": [[2.68, 7.07, 4.84], [6.01, 8.5, 0.47], [0.96, 4.12, 9.86], [5.75, 9.62, 4.31], [8.0, 4.25, 8.31], [9.96, 6.5, 6.43], [0.1, 9.7, 0.08], [8.25, 3.65, 4.27], [4.55, 9.26, 8.02], [0.63, 1.94, 2.74]], "Nb": [[3.39, 3.79, 5.12], [6.49, 0.98, 9.46], [10.14, 1.25, 8.87], [6.31, 4.82, 1.35]], "O": [[8.23, 2.06, 9.45], [8.79, 8.66, 10.56], [5.37, 1.36, 10.75], [8.76, 10.94, 8.08], [10.73, 4.65, 7.75], [3.99, 0.64, 2.12], [9.64, 4.49, 10.78], [6.66, 0.66, 3.23], [1.94, 3.06, 1.01], [2.07, 8.39, 8.52], [4.48, 0.83, 4.93], [4.7, 3.33, 1.41], [7.26, 5.4, 2.98], [9.36, 1.97, 2.21], [4.5, 5.12, 6.33], [1.24, 8.32, 3.09], [4.75, 5.86, 1.24], [3.83, 2.74, 6.89], [6.76, 7.49, 4.58], [9.55, 7.8, 4.35], [5.98, 5.55, 8.32], [5.52, 3.1, 4.71], [10.0, 8.54, 7.73], [10.46, 1.9, 10.61], [4.5, 7.92, 6.11], [2.06, 8.46, 0.73], [3.14, 2.91, 3.39], [9.77, 2.24, 7.33], [1.94, 4.76, 5.78], [3.89, 5.24, 3.86], [6.76, 8.13, 7.5], [6.53, 10.03, 9.48], [8.63, 6.6, 8.85], [6.07, 2.76, 8.27], [3.02, 0.25, 9.88], [0.83, 8.19, 5.78], [0.19, 7.09, 10.58], [4.4, 7.92, 9.91], [7.02, 3.06, 2.11], [10.18, 10.07, 2.17], [2.11, 5.71, 0.49], [2.85, 5.5, 8.89], [7.05, 4.11, 10.77], [7.36, 6.58, 0.81], [6.83, 10.99, 6.11], [7.84, 0.65, 0.43], [10.05, 2.06, 4.86], [4.99, 0.61, 8.05], [7.8, 5.38, 6.15], [7.66, 2.39, 6.1], [3.3, 9.53, 4.33], [9.83, 6.77, 1.84], [1.8, 2.22, 5.34], [1.29, 10.92, 3.68], [0.21, 10.68, 8.99], [7.43, 9.08, 2.37], [10.27, 4.65, 5.0], [10.86, 10.66, 6.0], [2.51, 10.7, 7.08], [1.49, 5.53, 2.96], [1.01, 2.14, 8.33], [1.68, 0.27, 1.13], [3.35, 2.91, 9.6], [8.91, 10.56, 4.33], [4.55, 8.96, 2.12]], "Zr": [[8.1, 7.28, 3.04], [8.35, 0.02, 2.3], [10.71, 9.47, 4.21], [3.13, 4.64, 1.98], [8.54, 2.68, 0.46], [4.43, 4.35, 8.26], [3.26, 1.56, 0.41], [2.74, 9.78, 2.29], [2.59, 0.3, 5.16], [0.19, 3.33, 6.16], [8.24, 8.85, 8.63], [6.1, 6.54, 6.36], [2.59, 7.19, 10.03]]}}, "density": {"method": "The volume that VASP's r²SCAN+rVV10 gave after the learned potential's quench.", "known_error": "It was 4% from the measured density (root mean square) in 45 oxide glasses and dense films.", "g_per_cm3": 6.54}, "thermal_conductivity": {"method": "Calculated by the harmonic theory of Allen and Feldman, in r²SCAN+rVV10 without spin, by our plane-wave PAW DFT code. That relaxed the cell's atoms again at its volume, to 0.003 eV/Å, and found its force constants by perturbation theory, at 500 eV and Γ. They were interpolated to 4×4×4 wavevectors, with the long-ranged forces of the Born charges. A mode's diffusivity sums its couplings to the others by the heat flux, and we gave that sum's delta function a Gaussian's standard deviation of 1.1 meV, which is four spacings of the lower half of the modes. The modes have Bose–Einstein statistics, and the structure is frozen at every temperature. Anharmonicity, the long free paths of sound waves, any electrons' heat and a film's interfaces are left out.", "known_error": "It usually reads low, and it failed its check on films. For about 55 bulk oxide glasses at room temperature, it gave a median 0.8 of the measured value, and 0.65 to 1.1 for eight in ten. About a quarter of those were measured as diffusivities, which we multiplied by our own heat capacities. For 19 oxide and nitride films the median was 0.8 too, but that range was 0.5 to 1.6, and it predicted the changes between one laboratory's films no better than assuming none. In–Zn and In–Ga–Zn oxides read 0.45 to 0.75, and no oxide of Hf or Zr could be checked. Other temperatures are nearly unchecked, and the cold values can be much lower still, as Si₃N₄'s was at 100 K.", "at_300_k_w_per_m_k": 0.858, "along_x_y_and_z_at_300_k_w_per_m_k": [0.899, 0.837, 0.839], "by_temperature_w_per_m_k": {"100 K": 0.422, "150 K": 0.59, "200 K": 0.712, "250 K": 0.798, "300 K": 0.858, "400 K": 0.932, "500 K": 0.972, "600 K": 0.996}}, "dielectric_response": {"method": "Perturbation theory in r²SCAN+rVV10 by our DFT code, on a shifted 2×2×2 mesh, with the ions' part from the harmonic modes at Γ. One soft mode can dominate that part in a cell.", "known_error": "These weren't themselves checked against measurements. In 356 oxide cells both constants were a median 2% above those of a method in VASP, whose static constant erred by about 25% against measured oxides. That one was 1.6 to 1.8 times too high for five of nine films with much La or Zr, and only 0.4 to 0.6 of the four highest measured constants, those of Nb₂O₅, SrTa₂O₆, LaLuO₃ and a bismuth borate.", "electronic_dielectric_constant": 4.53, "static_dielectric_constant": 22.1, "mean_born_charges_e": {"Hf": 4.85, "La": 4.29, "Nb": 5.45, "O": -2.53, "Zr": 5.09}}, "run_times": ["r²SCAN+rVV10 relaxation, perturbation theory with a field and Allen–Feldman sums in our DFT code (99 atoms): 653 s on 16 vCPUs (AMD EPYC)."]}